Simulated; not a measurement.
{"formula": "SrLaGa", "space_group": "Pnma", "property": "plasma frequency and Fermi velocity", "method": {"name": "r²SCAN", "program": "The DFT code and BoltzTraP2 26.3.1", "known_error": "In our tests on 28 metals, its plasma frequencies missed the measured ones by 13% in the median and were mostly too high, most of all in the magnets Fe and FeSn, at 1.7 and 2.6 times the measured."}, "notes": ["BoltzTraP2 interpolated the bands from 644 irreducible k-points. The sums over the Fermi surface are at 300 K, without spin–orbit coupling. The plasma frequency is Drude's, unscreened. All electrons are taken to have one mean free path λ, which isn't calculated. Correlations that make electrons heavier are left out."], "caution": "Some of these results are doubtful; see the notes after them.", "values": {"plasma_frequency_eV": 0.48, "rms_fermi_velocity_1e5_m_per_s": 2.2, "resistivity_times_mean_free_path_1e-16_ohm_m2": 533, "lowest_plasma_frequency_eV": 0.35, "highest_plasma_frequency_eV": 0.63, "resistivity_times_mean_free_path_along_best_axis_1e-16_ohm_m2": 359, "resistivity_times_mean_free_path_along_worst_axis_1e-16_ohm_m2": 883}, "structure": {"cell": {"a": 8.074, "b": 5.339, "c": 9.183}, "sites": [["Sr", "4c", 0.016, 0.25, 0.1888], ["La", "4c", 0.169, 0.25, 0.5889], ["Ga", "4c", 0.2834, 0.25, 0.9114]], "relaxed_in": "r²SCAN", "starting_structure": "a calculated one from the Alexandria database"}, "ground_state": {"method": "r²SCAN", "program": "dft", "energy_above_hull_meV_per_atom": 8, "magnetic_order": "none"}, "notes_on_the_results": {"notes": ["The plasma frequency is 0.63 eV along b, 0.40 along a and 0.35 along c, with a root mean square of 0.48. On their own k-mesh, these sums have 0.059 states per eV and atom at the Fermi level.", "The resistivity times λ is 359 × 10⁻¹⁶ Ω m² along b, 587 along a and 883 along c, with a harmonic mean of 533.", "In this method it has few carriers, whose number rests on a slight overlap of the bands, so these figures are only rough.", "The remaining notes are on the crystal's structure and ground state.", "The ground state's bands, in r²SCAN, touch or overlap only slightly, and that functional can close a real gap."]}, "run_times": {"this_property": ["r²SCAN single point with band energies, 7 runs (12 atoms, 120 k-points): from 12 s (bands at 45 k-points) to 33 s (bands at 320 k-points) on 16 vCPUs (AMD EPYC), summing to 2.7 min.", "BoltzTraP2, band interpolation and Boltzmann transport, 4 runs (12 atoms, 8 bands): from 3 s (45 irreducible k-points) to 5 s (644 irreducible k-points) on 4 vCPUs (AMD EPYC), summing to 15 s.", "Together these used 44 vCPU-minutes."]}}